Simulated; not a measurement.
{"subject": "Diffusion of Mo along the Σ3 (112)[1-10] symmetric tilt boundary of Cu (fcc)", "series": ["Solutes and the host's own atoms diffusing along the Σ3 (112)[1-10] symmetric tilt boundary of Cu (fcc), in which the moving element changes", "Diffusion of Mo along grain boundaries of Cu (fcc), in which the boundary changes", "Diffusion of Mo along the Σ3 (112)[1-10] symmetric tilt boundary of metals, in which the host changes"], "method": "Plane-wave PAW r²SCAN, at a cutoff of 450 eV, with no spin–orbit coupling, zero-point energy, tunnelling or entropy. The periodic cell has 232 sites and one defect, 8.0 Å from its images. Its size is fixed, as are the atoms at its second boundary, 21.3 Å away. The perfect crystal's cell has 108 sites, and meshes that are about as dense. A learned potential proposed the defect's forms and the hops between them, some of several atoms at once, within about 4.5 Å of the boundary. An optimiser of ours then relaxed on r²SCAN's forces the forms that might be lowest, and the forms and saddles of the lowest routes, aiming at 0.03 eV/Å, on 6 k-points and with a Gaussian smearing of 0.25 eV. It passed by those of the host's hops that the potential, corrected by the case's DFT results, put about 0.3 eV or more under their route's top. Hops in which atoms pass from site to site in a ring round the cell were left out. Each relaxed hop was traced from end to end, in steps that move no atom by more than about 1 Å, so a short one may have no points but its ends and its top. No frequencies were calculated. Each energy is a single point on 21 k-points, with a search for lower electronic states, extrapolated from a smearing of 0.15 eV. There the program solves a few k-points and interpolates to the rest, and the search's trials take a coarser mesh. The other methods are such single points on r²SCAN's deciding structures, on 21 k-points, scaled to their own volume of Cu: PBEsol (360 eV, lengths × 0.9964) and RPBE (360 eV, lengths × 1.0269). Lengths, charges and moments are r²SCAN's. A route is a chain of hops that carries Mo on without end, at least partly along the named direction, and its migration barrier is its highest point over that defect's lowest form. A guest and its vacancy or extra atom travel together, within about half the cell's width, so routes on which they part are left out. Each activation energy counts from the lowest state in its own cell, so where the boundary binds the mover it can have a higher one than the crystal and still carry more. An activation energy adds the cost of forming that defect from the lowest state of Mo in the same cell, with the host's atoms taken from or given to the perfect crystal.", "known_errors": "In random cases without a gap, a second search, twice as hard and on another potential, changed the easiest direction's value by 0.03 eV on average (2% of the mean value), and by over 0.1 eV in 4 of 32, and the other direction's by 0.02 eV on average (1% of the mean value), and by over 0.1 eV in 3 of 32. In tests, mostly of metals' grain boundaries, a new search in a cell of about twice the area changed the easiest direction's value by 0.15 eV on average (8% of the mean value), and by over 0.1 eV in 7 of 12, and the other direction's by 0.13 eV on average (6% of the mean value), and by over 0.1 eV in 3 of 11. One ordered boundary or interface at 0 K isn't a real one, which is more disordered and has many routes.", "lab_check": "This sort missed its lab check, of activation energies in metals. Differences between guests in one metal were off by 0.41 eV, or 148% of their measured size. Differences between metals' self-diffusion were off by 0.50 eV, or 54% of their measured size. Most guests' measurements are of the triple product, which includes segregation, and were compared with the route's top over the guest in the perfect crystal. The median of three of our higher-energy boundaries stood for a polycrystal. Each was taken in its easiest direction, though a real polycrystal needs the harder ones too.", "clean_boundary": {"method": "r²SCAN", "crystal": "fcc", "sigma": 3, "disorientation_deg": 60.0, "energy_J_m2": 0.657, "excess_volume_A": 0.1, "work_of_separation_J_m2": 2.94, "roomiest_hole_radius_A": 1.91, "roomiest_hole_radius_in_the_bulk_A": 1.79, "repeat_in_coincidence_cells": 1, "found_by": "A search of 1,000 trials on interatomic potentials, ranked by the learned PET-MAD, varied the grains' slide, the boundary's number of atoms and its repeat, at the crystal's composition. r²SCAN relaxed the lowest candidates, and this is the lowest of those that ended soundly, or the simplest that ties with it."}, "doubts": ["Some of these results are doubtful; see the notes after them."], "in_the_perfect_crystal": [{"defect": "Mo on a site", "searched": {"PET-MAD": {"starts": 5, "forms": 1}, "r²SCAN": {"forms": 1}}, "forms": [{"form": "A", "Mo": {"neighbours_A": {"Cu": [2.57, 2.57, 2.57, 2.57, 2.57, 2.57, 2.57, 2.57, 2.57, 2.57, 2.57, 2.57]}, "next_atom_beyond_those_A": 3.57, "Voronoi_volume_A3": 12.0, "from_the_nearest_Cu_site_A": 0.0, "Bader_charge_e": 0.55, "moment_muB": 0.0}, "over_the_lowest_form_eV": {"r²SCAN": 0.0}}], "lowest_form_over_the_lowest_state_of_Mo_here_eV": {"r²SCAN": 0.0, "PBEsol": 0.0, "RPBE": 0.0}}, {"defect": "Mo in place of Cu, with one Cu vacancy", "searched": {"PET-MAD": {"starts": 20, "forms": 6, "paths": 9}, "r²SCAN": {"forms": 6, "paths": 2}}, "forms": [{"form": "A", "Mo": {"neighbours_A": {"Cu": [2.56, 2.57, 2.57, 2.57, 2.57, 2.57, 2.57, 2.58, 2.58, 2.58, 2.58, 2.58]}, "next_atom_beyond_those_A": 3.56, "Voronoi_volume_A3": 12.1, "from_the_nearest_Cu_site_A": 0.02, "Bader_charge_e": 0.55, "moment_muB": 0.0}, "emptiest_Cu_site_before_it_was_emptied": {"neighbours_A": {"Cu": [2.53, 2.53, 2.53, 2.53, 2.53, 2.53, 2.53, 2.53, 2.53, 2.53, 2.53, 2.53]}, "next_atom_beyond_those_A": 3.58, "Voronoi_volume_A3": 11.4}, "nearest_atom_to_that_site_now_A": 2.47, "Mo_to_that_A": 4.36, "over_the_lowest_form_eV": {"r²SCAN": 0.0}}, {"form": "B", "Mo": {"neighbours_A": {"Cu": [2.56, 2.57, 2.57, 2.57, 2.57, 2.57, 2.57, 2.57, 2.57, 2.57, 2.57, 2.57]}, "next_atom_beyond_those_A": 3.57, "Voronoi_volume_A3": 12.0, "from_the_nearest_Cu_site_A": 0.0, "Bader_charge_e": 0.54, "moment_muB": 0.08}, "emptiest_Cu_site_before_it_was_emptied": {"neighbours_A": {"Cu": [2.53, 2.53, 2.53, 2.53, 2.53, 2.53, 2.53, 2.53, 2.53, 2.53, 2.53, 2.53]}, "next_atom_beyond_those_A": 3.58, "Voronoi_volume_A3": 11.4}, "nearest_atom_to_that_site_now_A": 2.49, "Mo_to_that_A": 3.58, "over_the_lowest_form_eV": {"r²SCAN": 0.06}}, {"form": "C", "Mo": {"neighbours_A": {"Cu": [2.53, 2.53, 2.53, 2.53, 2.57, 2.57, 2.61, 2.61, 2.61, 2.61, 2.63]}, "next_atom_beyond_those_A": 3.44, "Voronoi_volume_A3": 13.1, "from_the_nearest_Cu_site_A": 0.12, "Bader_charge_e": 0.58, "moment_muB": 0.87}, "emptiest_Cu_site_before_it_was_emptied": {"neighbours_A": {"Cu": [2.53, 2.53, 2.53, 2.53, 2.53, 2.53, 2.53, 2.53, 2.53, 2.53, 2.53, 2.53]}, "next_atom_beyond_those_A": 3.58, "Voronoi_volume_A3": 11.4}, "nearest_atom_to_that_site_now_A": 2.4, "Mo_to_that_A": 2.4, "over_the_lowest_form_eV": {"r²SCAN": 0.06}}, {"form": "D", "Mo": {"neighbours_A": {"Cu": [2.56, 2.57, 2.57, 2.57, 2.57, 2.57, 2.58, 2.58, 2.58, 2.58, 2.59, 2.6]}, "next_atom_beyond_those_A": 3.56, "Voronoi_volume_A3": 12.1, "from_the_nearest_Cu_site_A": 0.02, "Bader_charge_e": 0.56, "moment_muB": 0.46}, "emptiest_Cu_site_before_it_was_emptied": {"neighbours_A": {"Cu": [2.53, 2.53, 2.53, 2.53, 2.53, 2.53, 2.53, 2.53, 2.53, 2.53, 2.53, 2.53]}, "next_atom_beyond_those_A": 3.58, "Voronoi_volume_A3": 11.4}, "nearest_atom_to_that_site_now_A": 2.43, "Mo_to_that_A": 5.03, "over_the_lowest_form_eV": {"r²SCAN": 0.07}}], "lowest_form_over_the_lowest_state_of_Mo_here_eV": {"r²SCAN": 1.12, "PBEsol": 1.21, "RPBE": 0.97}, "main_hops": [{"hop": 1, "between_forms": ["C", "C"], "atoms_that_move_A": [["Mo", 2.28]], "Mo_at_the_top": {"neighbours_A": {"Cu": [2.43, 2.43, 2.43, 2.44, 2.75, 2.76, 2.76, 2.76]}, "next_atom_beyond_those_A": 3.27, "Voronoi_volume_A3": 15.1, "Bader_charge_e": 0.64, "moment_muB": 1.7}, "top_over_its_two_ends_eV": {"r²SCAN": [0.79, 0.79]}, "top_over_the_lowest_form_eV": {"r²SCAN": 0.86}}], "lowest_route_in_any_direction": {"hops_in_a_repeat": 5, "repeat_A": 2.53, "highest_hop": 1, "migration_barrier_eV": {"r²SCAN": 0.86, "PBEsol": 0.96, "RPBE": 0.9}}}, {"defect": "Mo as an interstitial, or on a site beside an interstitial Cu atom", "not_calculated": "The learned potential put this defect's forms, and any routes that it found, over 1 eV above another's."}], "at_the_boundary": [{"defect": "Mo on a site", "searched": {"PET-MAD": {"starts": 28, "forms": 12}, "r²SCAN": {"forms": 3}}, "forms": [{"form": "A", "Mo": {"height_A": 1.55, "neighbours_A": {"Cu": [2.55, 2.55, 2.56, 2.56, 2.62, 2.62, 2.64, 2.64, 2.67, 2.67, 2.67, 2.76, 2.76]}, "next_atom_beyond_those_A": 3.58, "Voronoi_volume_A3": 12.6, "from_the_nearest_Cu_site_A": 0.02, "Bader_charge_e": 0.57, "moment_muB": 0.83}, "over_the_lowest_form_eV": {"r²SCAN": 0.0}}, {"form": "B", "Mo": {"height_A": 0.92, "neighbours_A": {"Cu": [2.52, 2.54, 2.55, 2.57, 2.57, 2.6, 2.6, 2.65, 2.78, 2.78, 2.86, 2.86, 2.97]}, "next_atom_beyond_those_A": 3.42, "Voronoi_volume_A3": 13.1, "from_the_nearest_Cu_site_A": 0.13, "Bader_charge_e": 0.61, "moment_muB": 1.12}, "over_the_lowest_form_eV": {"r²SCAN": 0.01}}, {"form": "C", "Mo": {"height_A": 3.21, "neighbours_A": {"Cu": [2.52, 2.52, 2.54, 2.56, 2.56, 2.6, 2.6, 2.7, 2.7, 2.74, 2.74, 2.79, 2.87]}, "next_atom_beyond_those_A": 3.5, "Voronoi_volume_A3": 12.7, "from_the_nearest_Cu_site_A": 0.04, "Bader_charge_e": 0.59, "moment_muB": 0.69}, "over_the_lowest_form_eV": {"r²SCAN": 0.02}}], "lowest_form_over_the_lowest_state_of_Mo_here_eV": {"r²SCAN": 0.0, "PBEsol": 0.0, "RPBE": 0.0}}, {"defect": "Mo in place of Cu, with one Cu vacancy", "searched": {"PET-MAD": {"starts": 272, "forms": 277, "paths": 711}, "r²SCAN": {"forms": 37, "paths": 22, "further_tops_looked_at": 11}}, "forms": [{"form": "A", "Mo": {"height_A": 0.91, "neighbours_A": {"Cu": [2.54, 2.55, 2.57, 2.58, 2.59, 2.59, 2.62, 2.65, 2.76, 2.77, 2.81, 2.82, 2.98]}, "next_atom_beyond_those_A": 3.35, "Voronoi_volume_A3": 13.1, "from_the_nearest_Cu_site_A": 0.14, "Bader_charge_e": 0.62, "moment_muB": 1.14}, "emptiest_Cu_site_before_it_was_emptied": {"height_A": 0.92, "neighbours_A": {"Cu": [2.42, 2.42, 2.45, 2.45, 2.45, 2.45, 2.49, 2.49, 2.52, 2.53, 2.53, 2.93]}, "next_atom_beyond_those_A": 3.57, "Voronoi_volume_A3": 11.0}, "nearest_atom_to_that_site_now_A": 2.18, "Mo_to_that_A": 4.26, "over_the_lowest_form_eV": {"r²SCAN": 0.0}}, {"form": "B", "Mo": {"height_A": 3.2, "neighbours_A": {"Cu": [2.52, 2.54, 2.55, 2.57, 2.58, 2.58, 2.62, 2.68, 2.7, 2.71, 2.73, 2.83, 2.83]}, "next_atom_beyond_those_A": 3.46, "Voronoi_volume_A3": 12.7, "from_the_nearest_Cu_site_A": 0.07, "Bader_charge_e": 0.6, "moment_muB": 0.69}, "emptiest_Cu_site_before_it_was_emptied": {"height_A": 2.96, "neighbours_A": {"Cu": [2.42, 2.42, 2.43, 2.43, 2.46, 2.46, 2.48, 2.5, 2.5, 2.53, 2.53]}, "next_atom_beyond_those_A": 3.19, "Voronoi_volume_A3": 11.0}, "nearest_atom_to_that_site_now_A": 2.3, "Mo_to_that_A": 4.3, "over_the_lowest_form_eV": {"r²SCAN": 0.01}}, {"form": "C", "Mo": {"height_A": 0.94, "neighbours_A": {"Cu": [2.5, 2.52, 2.57, 2.59, 2.63, 2.66, 2.7, 2.72, 2.78, 2.79, 2.81, 2.94]}, "next_atom_beyond_those_A": 3.26, "Voronoi_volume_A3": 14.0, "from_the_nearest_Cu_site_A": 0.32, "Bader_charge_e": 0.62, "moment_muB": 1.47}, "emptiest_Cu_site_before_it_was_emptied": {"height_A": 0.92, "neighbours_A": {"Cu": [2.42, 2.42, 2.45, 2.45, 2.45, 2.45, 2.49, 2.49, 2.52, 2.53, 2.53, 2.93]}, "next_atom_beyond_those_A": 3.57, "Voronoi_volume_A3": 11.0}, "nearest_atom_to_that_site_now_A": 2.15, "Mo_to_that_A": 2.15, "over_the_lowest_form_eV": {"r²SCAN": 0.02}}, {"form": "D", "Mo": {"height_A": 0.9, "neighbours_A": {"Cu": [2.52, 2.52, 2.53, 2.56, 2.56, 2.6, 2.6, 2.7, 2.77, 2.77, 2.8, 2.82, 2.96]}, "next_atom_beyond_those_A": 3.45, "Voronoi_volume_A3": 12.9, "from_the_nearest_Cu_site_A": 0.09, "Bader_charge_e": 0.61, "moment_muB": 0.99}, "emptiest_Cu_site_before_it_was_emptied": {"height_A": 3.23, "neighbours_A": {"Cu": [2.47, 2.47, 2.49, 2.49, 2.51, 2.51, 2.53, 2.53, 2.53, 2.53, 2.54, 2.68]}, "next_atom_beyond_those_A": 3.52, "Voronoi_volume_A3": 11.3}, "nearest_atom_to_that_site_now_A": 2.33, "Mo_to_that_A": 4.57, "over_the_lowest_form_eV": {"r²SCAN": 0.38}}, {"form": "E", "Mo": {"height_A": 0.15, "neighbours_A": {"Cu": [2.49, 2.51, 2.53, 2.55, 2.56, 2.59, 2.66, 2.67, 2.68, 2.68]}, "next_atom_beyond_those_A": 3.13, "Voronoi_volume_A3": 13.8, "from_the_nearest_Cu_site_A": 0.21, "Bader_charge_e": 0.6, "moment_muB": 1.31}, "emptiest_Cu_site_before_it_was_emptied": {"height_A": 0.14, "neighbours_A": {"Cu": [2.41, 2.44, 2.49, 2.49, 2.53, 2.53, 2.54, 2.54, 2.55, 2.55, 2.56]}, "next_atom_beyond_those_A": 3.46, "Voronoi_volume_A3": 11.7}, "nearest_atom_to_that_site_now_A": 2.13, "Mo_to_that_A": 2.32, "over_the_lowest_form_eV": {"r²SCAN": 0.4}}, {"form": "F", "Mo": {"height_A": 0.27, "neighbours_A": {"Cu": [2.48, 2.52, 2.53, 2.54, 2.55, 2.59, 2.67, 2.7, 2.7, 2.71]}, "next_atom_beyond_those_A": 3.12, "Voronoi_volume_A3": 13.9, "from_the_nearest_Cu_site_A": 1.06, "Bader_charge_e": 0.6, "moment_muB": 1.33}, "emptiest_Cu_site_before_it_was_emptied": {"height_A": 0.14, "neighbours_A": {"Cu": [2.41, 2.44, 2.49, 2.49, 2.53, 2.53, 2.54, 2.54, 2.55, 2.55, 2.56]}, "next_atom_beyond_those_A": 3.46, "Voronoi_volume_A3": 11.7}, "nearest_atom_to_that_site_now_A": 1.34, "Mo_to_that_A": 4.04, "host_atoms_well_off_their_sites": 2, "over_the_lowest_form_eV": {"r²SCAN": 0.45}}, {"form": "G", "Mo": {"height_A": 0.17, "neighbours_A": {"Cu": [2.47, 2.55, 2.55, 2.56, 2.56, 2.57, 2.58, 2.59, 2.59, 2.6, 2.6]}, "next_atom_beyond_those_A": 3.37, "Voronoi_volume_A3": 12.5, "from_the_nearest_Cu_site_A": 0.07, "Bader_charge_e": 0.57, "moment_muB": 0.39}, "emptiest_Cu_site_before_it_was_emptied": {"height_A": 2.53, "neighbours_A": {"Cu": [2.41, 2.46, 2.48, 2.5, 2.5, 2.53, 2.53, 2.53, 2.53, 2.58, 2.58]}, "next_atom_beyond_those_A": 3.49, "Voronoi_volume_A3": 11.7}, "nearest_atom_to_that_site_now_A": 2.23, "Mo_to_that_A": 3.51, "over_the_lowest_form_eV": {"r²SCAN": 0.49}}, {"form": "H", "Mo": {"height_A": 1.03, "neighbours_A": {"Cu": [2.51, 2.51, 2.54, 2.54, 2.57, 2.57, 2.57, 2.58, 2.6, 2.64]}, "next_atom_beyond_those_A": 3.4, "Voronoi_volume_A3": 13.7, "from_the_nearest_Cu_site_A": 0.28, "Bader_charge_e": 0.59, "moment_muB": 1.17}, "emptiest_Cu_site_before_it_was_emptied": {"height_A": 0.87, "neighbours_A": {"Cu": [2.44, 2.45, 2.45, 2.5, 2.5, 2.53, 2.53, 2.56, 2.71, 2.71, 2.79, 2.79]}, "next_atom_beyond_those_A": 3.19, "Voronoi_volume_A3": 12.0}, "nearest_atom_to_that_site_now_A": 2.33, "Mo_to_that_A": 2.33, "over_the_lowest_form_eV": {"r²SCAN": 0.57}}, {"form": "I", "Mo": {"height_A": 1.11, "neighbours_A": {"Cu": [2.47, 2.48, 2.53, 2.54, 2.56, 2.57, 2.6, 2.6, 2.64, 2.65]}, "next_atom_beyond_those_A": 3.37, "Voronoi_volume_A3": 13.6, "from_the_nearest_Cu_site_A": 0.15, "Bader_charge_e": 0.59, "moment_muB": 1.12}, "emptiest_Cu_site_before_it_was_emptied": {"height_A": 1.11, "neighbours_A": {"Cu": [2.45, 2.45, 2.47, 2.47, 2.48, 2.51, 2.51, 2.53, 2.53, 2.56, 2.56]}, "next_atom_beyond_those_A": 3.45, "Voronoi_volume_A3": 11.6}, "nearest_atom_to_that_site_now_A": 2.36, "Mo_to_that_A": 2.38, "over_the_lowest_form_eV": {"r²SCAN": 0.63}}, {"form": "J", "Mo": {"height_A": 1.11, "neighbours_A": {"Cu": [2.52, 2.52, 2.53, 2.53, 2.54, 2.56, 2.56, 2.58, 2.59, 2.6, 2.61]}, "next_atom_beyond_those_A": 3.48, "Voronoi_volume_A3": 12.4, "from_the_nearest_Cu_site_A": 0.06, "Bader_charge_e": 0.56, "moment_muB": 0.85}, "emptiest_Cu_site_before_it_was_emptied": {"height_A": 0.87, "neighbours_A": {"Cu": [2.44, 2.45, 2.45, 2.5, 2.5, 2.53, 2.53, 2.56, 2.71, 2.71, 2.79, 2.79]}, "next_atom_beyond_those_A": 3.19, "Voronoi_volume_A3": 12.0}, "nearest_atom_to_that_site_now_A": 2.27, "Mo_to_that_A": 3.56, "over_the_lowest_form_eV": {"r²SCAN": 0.65}}], "main_hops": [{"hop": 1, "between_forms": ["F", "one that isn't listed"], "atoms_that_move_A": [["Cu", 1.17], ["Cu", 1.14], ["Mo", 1.04]], "Mo_at_the_top": {"height_A": 0.27, "neighbours_A": {"Cu": [2.48, 2.49, 2.51, 2.52, 2.58, 2.61, 2.67, 2.72, 2.73, 2.76]}, "next_atom_beyond_those_A": 3.14, "Voronoi_volume_A3": 13.9, "Bader_charge_e": 0.61, "moment_muB": 1.38}, "top_over_the_lowest_form_eV": {"r²SCAN": 0.59}}, {"hop": 2, "between_forms": ["E", "one that isn't listed"], "atoms_that_move_A": [["Cu", 2.41]], "Cu_at_the_top": {"height_A": 0.3, "neighbours_A": {"Cu": [2.36, 2.39, 2.41, 2.44, 2.5, 2.53, 2.66, 2.71, 2.85]}, "next_atom_beyond_those_A": 3.05, "Voronoi_volume_A3": 13.6, "Bader_charge_e": 0.05, "moment_muB": 0.0}, "top_over_the_lowest_form_eV": {"r²SCAN": 0.6}}, {"hop": 3, "between_forms": ["F", "E"], "atoms_that_move_A": [["Mo", 1.31], ["Cu", 1.29], ["Cu", 1.26]], "Mo_at_the_top": {"height_A": 0.24, "neighbours_A": {"Cu": [2.47, 2.48, 2.5, 2.54, 2.59, 2.59, 2.66, 2.73, 2.74, 2.78]}, "next_atom_beyond_those_A": 3.08, "Voronoi_volume_A3": 13.9, "Bader_charge_e": 0.6, "moment_muB": 1.31}, "top_over_its_two_ends_eV": {"r²SCAN": [0.15, 0.21]}, "top_over_the_lowest_form_eV": {"r²SCAN": 0.6}}, {"hop": 4, "between_forms": ["G", "E"], "atoms_that_move_A": [["Cu", 2.08]], "Cu_at_the_top": {"height_A": 1.44, "neighbours_A": {"Cu": [2.35, 2.46, 2.47, 2.68, 2.71, 2.79, 2.93, 2.99, 3.0], "Mo": [2.78]}, "next_atom_beyond_those_A": 3.02, "Voronoi_volume_A3": 14.9, "Bader_charge_e": 0.09, "moment_muB": 0.02}, "top_over_its_two_ends_eV": {"r²SCAN": [0.16, 0.25]}, "top_over_the_lowest_form_eV": {"r²SCAN": 0.65}}, {"hop": 5, "between_forms": ["one that isn't listed", "one that isn't listed"], "atoms_that_move_A": [["Cu", 2.49]], "Cu_at_the_top": {"height_A": 1.11, "neighbours_A": {"Cu": [2.3, 2.31, 2.43, 2.55, 2.67, 2.68, 2.69, 2.75], "Mo": [2.6]}, "next_atom_beyond_those_A": 3.06, "Voronoi_volume_A3": 14.0, "Bader_charge_e": -0.0, "moment_muB": 0.02}, "top_over_the_lowest_form_eV": {"r²SCAN": 0.97}}, {"hop": 6, "between_forms": ["H", "D"], "atoms_that_move_A": [["Cu", 2.39], ["Mo", 2.31]], "Mo_at_the_top": {"height_A": 1.0, "neighbours_A": {"Cu": [2.49, 2.51, 2.53, 2.55, 2.55, 2.58, 2.59, 2.71, 2.72, 2.73, 2.78, 2.84]}, "next_atom_beyond_those_A": 3.46, "Voronoi_volume_A3": 12.9, "Bader_charge_e": 0.58, "moment_muB": 0.88}, "top_over_its_two_ends_eV": {"r²SCAN": [0.41, 0.61]}, "top_over_the_lowest_form_eV": {"r²SCAN": 0.98}}, {"hop": 7, "between_forms": ["one that isn't listed", "I"], "atoms_that_move_A": [["Cu", 2.4]], "Cu_at_the_top": {"height_A": 1.57, "neighbours_A": {"Cu": [2.34, 2.45, 2.47, 2.68, 2.74, 2.74, 2.76, 2.81], "Mo": [2.75]}, "next_atom_beyond_those_A": 3.11, "Voronoi_volume_A3": 15.0, "Bader_charge_e": 0.08, "moment_muB": 0.02}, "top": "A saddle that converged only to 0.14 eV/Å.", "top_over_the_lowest_form_eV": {"r²SCAN": 0.99}}, {"hop": 8, "between_forms": ["J", "I"], "atoms_that_move_A": [["Cu", 2.26]], "Cu_at_the_top": {"height_A": 0.4, "neighbours_A": {"Cu": [2.36, 2.37, 2.37, 2.38]}, "next_atom_beyond_those_A": 2.64, "Voronoi_volume_A3": 14.4, "Bader_charge_e": 0.01, "moment_muB": 0.03}, "top_over_its_two_ends_eV": {"r²SCAN": [0.36, 0.38]}, "top_over_the_lowest_form_eV": {"r²SCAN": 1.01}}], "lowest_route_along_[1-10]": {"hops_in_a_repeat": 7, "repeat_A": {"[1-10]": 2.53, "[11-1]": 0.0}, "highest_hop": 4, "migration_barrier_eV": {"r²SCAN": 0.65, "PBEsol": 0.66, "RPBE": 0.59}}, "lowest_route_along_[11-1]": {"hops_in_a_repeat": 19, "repeat_A": {"[1-10]": 0.0, "[11-1]": 6.19}, "highest_hop": 8, "migration_barrier_eV": {"r²SCAN": 1.01, "PBEsol": 1.05, "RPBE": 0.86}}}, {"defect": "Mo as an interstitial, or on a site beside an interstitial Cu atom", "searched": {"PET-MAD": {"starts": 193, "forms": 60, "paths": 675}, "r²SCAN": {"forms": 15, "paths": 5, "further_tops_looked_at": 9}}, "forms": [{"form": "A", "Mo": {"height_A": 0.86, "neighbours_A": {"Cu": [2.53, 2.54, 2.57, 2.57, 2.61, 2.62, 2.62, 2.62, 2.85, 2.92, 2.95, 3.01, 3.09]}, "next_atom_beyond_those_A": 3.34, "Voronoi_volume_A3": 13.8, "from_the_nearest_Cu_site_A": 0.09, "Bader_charge_e": 0.64, "moment_muB": 1.46}, "Cu_atom_farthest_off_a_site": {"height_A": 0.11, "neighbours_A": {"Cu": [2.2, 2.22, 2.31, 2.34, 2.37, 2.46, 2.47, 2.49, 2.68, 2.81]}, "next_atom_beyond_those_A": 3.37, "Voronoi_volume_A3": 10.7, "from_the_nearest_Cu_site_A": 1.35}, "Mo_to_that_A": 3.63, "host_atoms_well_off_their_sites": 2, "over_the_lowest_form_eV": {"r²SCAN": 0.0}}, {"form": "B", "Mo": {"height_A": 1.63, "neighbours_A": {"Cu": [2.58, 2.58, 2.59, 2.6, 2.64, 2.65, 2.67, 2.68, 2.68, 2.69, 2.7, 2.73, 2.9]}, "next_atom_beyond_those_A": 3.52, "Voronoi_volume_A3": 13.2, "from_the_nearest_Cu_site_A": 0.14, "Bader_charge_e": 0.61, "moment_muB": 1.17}, "Cu_atom_farthest_off_a_site": {"height_A": 0.1, "neighbours_A": {"Cu": [2.21, 2.22, 2.3, 2.39, 2.42, 2.46, 2.46, 2.47, 2.79], "Mo": [2.69]}, "next_atom_beyond_those_A": 3.31, "Voronoi_volume_A3": 10.8, "from_the_nearest_Cu_site_A": 1.39}, "Mo_to_that_A": 2.69, "host_atoms_well_off_their_sites": 2, "over_the_lowest_form_eV": {"r²SCAN": 0.03}}, {"form": "C", "Mo": {"height_A": 0.21, "neighbours_A": {"Cu": [2.57, 2.57, 2.59, 2.6, 2.6, 2.62, 2.65, 2.66, 2.66, 2.67, 2.72, 2.75]}, "next_atom_beyond_those_A": 3.41, "Voronoi_volume_A3": 13.3, "from_the_nearest_Cu_site_A": 0.23, "Bader_charge_e": 0.63, "moment_muB": 1.08}, "Cu_atom_farthest_off_a_site": {"height_A": 0.13, "neighbours_A": {"Cu": [2.21, 2.23, 2.35, 2.35, 2.36, 2.47, 2.53, 2.56, 2.87], "Mo": [2.59]}, "next_atom_beyond_those_A": 3.19, "Voronoi_volume_A3": 11.0, "from_the_nearest_Cu_site_A": 1.26}, "Mo_to_that_A": 2.59, "host_atoms_well_off_their_sites": 2, "over_the_lowest_form_eV": {"r²SCAN": 0.07}}, {"form": "D", "Mo": {"height_A": 0.09, "neighbours_A": {"Cu": [2.5, 2.55, 2.57, 2.58, 2.59, 2.6, 2.61, 2.61, 2.64, 2.66, 2.77, 2.86]}, "next_atom_beyond_those_A": 3.5, "Voronoi_volume_A3": 13.1, "from_the_nearest_Cu_site_A": 0.58, "Bader_charge_e": 0.62, "moment_muB": 1.11}, "Cu_atom_farthest_off_a_site": {"height_A": 1.12, "neighbours_A": {"Cu": [2.21, 2.25, 2.33, 2.36, 2.37, 2.49, 2.57, 2.59, 2.68], "Mo": [2.61]}, "next_atom_beyond_those_A": 3.34, "Voronoi_volume_A3": 11.0, "from_the_nearest_Cu_site_A": 1.53}, "Mo_to_that_A": 2.61, "host_atoms_well_off_their_sites": 4, "over_the_lowest_form_eV": {"r²SCAN": 0.25}}, {"form": "E", "Mo": {"height_A": 1.21, "neighbours_A": {"Cu": [2.39, 2.41, 2.41, 2.46, 2.5]}, "next_atom_beyond_those_A": 2.88, "Voronoi_volume_A3": 14.1, "from_the_nearest_Cu_site_A": 1.29, "Bader_charge_e": 0.69, "moment_muB": 1.13}, "host_atoms_well_off_their_sites": 2, "over_the_lowest_form_eV": {"r²SCAN": 0.84}}, {"form": "F", "Mo": {"height_A": 0.13, "neighbours_A": {"Cu": [2.27, 2.41, 2.42, 2.5, 2.5, 2.79, 2.8, 2.85, 2.86, 2.87, 2.89, 2.99, 3.01, 3.03, 3.04]}, "next_atom_beyond_those_A": 3.71, "Voronoi_volume_A3": 12.8, "from_the_nearest_Cu_site_A": 1.0, "Bader_charge_e": 0.63, "moment_muB": 0.66}, "Cu_atom_farthest_off_a_site": {"height_A": 2.09, "neighbours_A": {"Cu": [2.24, 2.24, 2.31, 2.52, 2.52, 2.54, 2.54, 2.64, 2.64], "Mo": [2.27]}, "next_atom_beyond_those_A": 3.05, "Voronoi_volume_A3": 10.7, "from_the_nearest_Cu_site_A": 1.31}, "Mo_to_that_A": 2.27, "host_atoms_well_off_their_sites": 1, "over_the_lowest_form_eV": {"r²SCAN": 0.97}}], "main_hops": [{"hop": 1, "between_forms": ["E", "A"], "atoms_that_move_A": [["Cu", 2.58], ["Cu", 1.37], ["Mo", 1.24]], "Mo_at_the_top": {"height_A": 1.21, "neighbours_A": {"Cu": [2.39, 2.41, 2.41, 2.46, 2.5]}, "next_atom_beyond_those_A": 2.88, "Voronoi_volume_A3": 14.1, "Bader_charge_e": 0.69, "moment_muB": 1.13}, "top": "Its higher end, as no barrier was found between the two.", "top_over_its_two_ends_eV": {"r²SCAN": [0.0, 0.84]}, "top_over_the_lowest_form_eV": {"r²SCAN": 0.84}}, {"hop": 2, "between_forms": ["one that isn't listed", "one that isn't listed"], "atoms_that_move_A": [["Cu", 2.09], ["Mo", 1.65], ["Cu", 1.19], ["Cu", 0.86]], "Mo_at_the_top": {"height_A": 1.24, "neighbours_A": {"Cu": [2.29, 2.4, 2.45, 2.49, 2.55, 2.63, 2.65, 2.73, 2.78, 2.83]}, "next_atom_beyond_those_A": 3.01, "Voronoi_volume_A3": 12.7, "Bader_charge_e": 0.59, "moment_muB": 0.82}, "top_over_the_lowest_form_eV": {"r²SCAN": 1.12}}, {"hop": 3, "between_forms": ["D", "F"], "atoms_that_move_A": [["Cu", 2.07], ["Mo", 1.64], ["Cu", 1.17], ["Cu", 0.86]], "Mo_at_the_top": {"height_A": 0.05, "neighbours_A": {"Cu": [2.29, 2.4, 2.46, 2.49, 2.55, 2.63, 2.66, 2.74, 2.77, 2.85]}, "next_atom_beyond_those_A": 2.99, "Voronoi_volume_A3": 12.7, "Bader_charge_e": 0.59, "moment_muB": 0.86}, "top_over_its_two_ends_eV": {"r²SCAN": [0.89, 0.17]}, "top_over_the_lowest_form_eV": {"r²SCAN": 1.14}}], "lowest_route_along_[1-10]": {"hops_in_a_repeat": 6, "repeat_A": {"[1-10]": 2.53, "[11-1]": 0.0}, "highest_hop": 1, "migration_barrier_eV": {"r²SCAN": 0.84, "PBEsol": 0.9, "RPBE": 0.78}}, "lowest_route_along_[11-1]": {"hops_in_a_repeat": 6, "repeat_A": {"[1-10]": 0.0, "[11-1]": 6.19}, "highest_hop": 3, "migration_barrier_eV": {"r²SCAN": 1.14, "PBEsol": 1.15, "RPBE": 0.93}}}], "result": {"in the perfect crystal": {"carried_in_r²SCAN_by": "Mo in place of Cu, with one Cu vacancy", "activation_energy_eV": {"r²SCAN": 1.97, "PBEsol": 2.17, "RPBE": 1.87}}, "along [1-10]": {"carried_in_r²SCAN_by": "Mo in place of Cu, with one Cu vacancy", "activation_energy_eV": {"r²SCAN": 1.4, "PBEsol": 1.5, "RPBE": 1.26}}, "along [11-1]": {"carried_in_r²SCAN_by": "Mo in place of Cu, with one Cu vacancy", "activation_energy_eV": {"r²SCAN": 1.76, "PBEsol": 1.9, "RPBE": 1.53}}, "segregation_energy_eV_negative_if_bound": {"r²SCAN": -0.22, "PBEsol": -0.22, "RPBE": -0.15}, "easiest_top_over_the_lowest_state_in_the_perfect_crystal_eV": {"r²SCAN": 1.18, "PBEsol": 1.28, "RPBE": 1.1}, "easiest_direction_less_the_perfect_crystal_eV": {"r²SCAN": -0.57, "PBEsol": -0.67, "RPBE": -0.62}, "agreement": "The methods agree on the sign. In r²SCAN, PBEsol and RPBE the activation energy is lower along the boundary. They span 0.10 eV, or 15% of the largest.", "with_the_segregation_energy_counted": {"about": "That difference plus the segregation energy is the change in the activation energy of the flux of Mo, while it's dilute and in equilibrium with the perfect crystal. A strongly bound one soon fills its sites, and then gains less.", "easiest_direction_less_the_perfect_crystal_eV": {"r²SCAN": -0.79, "PBEsol": -0.89, "RPBE": -0.77}, "agreement": "The methods agree on the sign. In r²SCAN, PBEsol and RPBE that flux has a lower activation energy along the boundary. They span 0.12 eV, or 13% of the largest."}, "log10_rates": {"about": "The common logarithm of (kT/h) exp(−E/kT), per second, with that activation energy as E. The prefactor is assumed, and entropies and correlation are left out, so it may be off by a few powers of ten.", "at_100_C": {"easiest direction": {"r²SCAN": -6.0, "PBEsol": -7.4, "RPBE": -4.1, "spread": 3.3}, "perfect crystal": {"r²SCAN": -13.7, "PBEsol": -16.4, "RPBE": -12.4, "spread": 4.0}}, "at_400_C": {"easiest direction": {"r²SCAN": 2.7, "PBEsol": 1.9, "RPBE": 3.7, "spread": 1.8}, "perfect crystal": {"r²SCAN": -1.6, "PBEsol": -3.1, "RPBE": -0.9, "spread": 2.2}}}}, "structures": {"of": "Mo in place of Cu, with one Cu vacancy, at the boundary, relaxed in r²SCAN", "cell_A": [[5.0567, 6.1932, 0.0], [-5.0567, 6.1932, 0.0], [0.0, 0.0, 42.5377]], "boundary_at_z_A": 21.27, "symbols": "Cu Cu Cu Cu Cu Cu Cu Cu Cu Cu Cu Cu Cu Cu Cu Cu Cu Cu Cu Cu Cu Cu Cu Cu Cu Cu Cu Cu Cu Cu Cu Cu Cu Cu Cu Cu Cu Cu Cu Cu Cu Cu Cu Cu Cu Cu Cu Cu Cu Cu Cu Cu Cu Cu Cu Cu Cu Cu Cu Cu Cu Cu Cu Cu Cu Cu Cu Cu Cu Cu Cu Cu Cu Cu Cu Cu Cu Cu Cu Cu Cu Cu Cu Cu Cu Cu Cu Cu Cu Cu Cu Cu Cu Cu Cu Cu Cu Cu Cu Cu Cu Cu Cu Cu Cu Cu Cu Cu Cu Cu Cu Cu Cu Cu Cu Cu Cu Cu Cu Cu Cu Cu Cu Cu Cu Cu Cu Cu Cu Cu Cu Cu Cu Cu Cu Cu Cu Cu Cu Cu Cu Cu Cu Cu Cu Cu Cu Cu Cu Cu Cu Cu Cu Cu Cu Cu Cu Cu Cu Cu Cu Cu Cu Cu Cu Cu Cu Cu Cu Cu Cu Cu Cu Cu Cu Cu Cu Cu Cu Cu Cu Cu Cu Cu Cu Cu Cu Cu Cu Cu Cu Cu Cu Cu Cu Cu Cu Cu Cu Cu Cu Cu Cu Cu Cu Cu Cu Cu Cu Cu Cu Cu Cu Cu Cu Cu Cu Cu Cu Cu Cu Cu Cu Cu Cu Cu Cu Cu Cu Cu Mo", "lowest_form_A": [[-1.26, 10.34, 0.87], [-2.53, 6.25, 0.92], [-2.53, 9.82, 40.98], [-1.26, 11.95, 41.42], [-1.26, 8.12, 42.4], [1.26, 4.15, 0.87], [0.0, 0.06, 0.92], [0.0, 3.63, 40.98], [1.26, 5.76, 41.42], [1.26, 1.93, 42.4], [1.26, 10.34, 0.87], [0.0, 6.25, 0.92], [0.0, 9.82, 40.98], [1.26, 11.95, 41.42], [1.26, 8.12, 42.4], [3.79, 10.34, 0.87], [2.53, 6.25, 0.92], [2.53, 9.82, 40.98], [3.79, 11.95, 41.42], [3.79, 8.12, 42.4], [-2.53, 8.51, 2.03], [-1.26, 6.54, 2.95], [-2.52, 10.65, 3.26], [-1.26, 8.67, 4.22], [-2.52, 6.6, 5.03], [-1.26, 10.72, 5.58], [-2.52, 8.68, 6.41], [-1.26, 6.6, 7.17], [-2.52, 10.72, 7.82], [-1.26, 8.66, 8.6], [-2.52, 6.59, 9.34], [-1.26, 10.71, 10.04], [-2.52, 8.64, 10.79], [-1.26, 6.57, 11.52], [-2.52, 10.7, 12.23], [-1.26, 8.63, 12.98], [-2.52, 6.56, 13.7], [-1.26, 10.68, 14.42], [-2.52, 8.61, 15.19], [-1.25, 6.55, 15.88], [-2.52, 10.67, 16.61], [-1.25, 8.6, 17.41], [-2.52, 6.54, 18.03], [-1.25, 10.67, 18.77], [-2.5, 8.62, 19.71], [-1.26, 6.44, 20.12], [-1.34, 10.42, 21.14], [-2.57, 10.07, 23.3], [-1.33, 12.08, 24.05], [-2.54, 7.95, 24.62], [-1.29, 9.98, 25.48], [-2.55, 12.04, 26.23], [-1.28, 7.9, 26.88], [-2.54, 9.95, 27.67], [-1.28, 12.01, 28.41], [-2.54, 7.88, 29.1], [-1.28, 9.94, 29.87], [-2.54, 12.0, 30.6], [-1.27, 7.86, 31.31], [-2.54, 9.92, 32.06], [-1.27, 11.98, 32.78], [-2.54, 7.85, 33.5], [-1.27, 9.9, 34.25], [-2.53, 11.96, 34.97], [-1.27, 7.83, 35.68], [-2.53, 9.89, 36.45], [-1.27, 11.95, 37.14], [-2.53, 7.82, 37.85], [-1.27, 9.88, 38.68], [-2.53, 11.92, 39.31], [-1.27, 7.81, 40.01], [0.0, 2.32, 2.03], [1.27, 0.35, 2.95], [0.0, 4.46, 3.26], [1.27, 2.47, 4.22], [0.0, 0.4, 5.03], [1.27, 4.53, 5.58], [0.01, 2.48, 6.41], [1.27, 0.4, 7.17], [0.0, 4.53, 7.82], [1.27, 2.47, 8.6], [0.01, 0.39, 9.34], [1.27, 4.52, 10.03], [0.01, 2.45, 10.79], [1.27, 0.38, 11.52], [0.01, 4.5, 12.23], [1.27, 2.44, 12.98], [0.0, 0.37, 13.7], [1.28, 4.49, 14.42], [0.01, 2.42, 15.18], [1.27, 0.36, 15.88], [0.01, 4.47, 16.6], [1.27, 2.41, 17.42], [0.0, 0.35, 18.05], [1.28, 4.47, 18.79], [-0.0, 2.43, 19.68], [1.27, 0.34, 20.14], [1.26, 4.04, 21.17], [1.23, 1.86, 22.34], [-0.01, 5.88, 22.1], [-0.03, 3.79, 23.34], [1.27, 5.89, 24.08], [-0.03, 1.72, 24.66], [1.24, 3.78, 25.48], [-0.0, 5.84, 26.25], [1.25, 1.71, 26.89], [-0.01, 3.76, 27.68], [1.26, 5.82, 28.42], [-0.01, 1.69, 29.12], [1.26, 3.74, 29.86], [-0.01, 5.8, 30.6], [1.26, 1.67, 31.31], [-0.01, 3.73, 32.05], [1.26, 5.79, 32.78], [-0.0, 1.65, 33.5], [1.26, 3.71, 34.25], [-0.0, 5.77, 34.96], [1.26, 1.64, 35.68], [-0.0, 3.7, 36.45], [1.26, 5.75, 37.14], [-0.0, 1.63, 37.85], [1.26, 3.68, 38.68], [-0.0, 5.73, 39.3], [1.26, 1.61, 40.01], [0.0, 8.51, 2.03], [1.27, 6.54, 2.96], [0.0, 10.65, 3.26], [1.27, 8.67, 4.22], [0.0, 6.6, 5.03], [1.27, 10.72, 5.58], [0.01, 8.68, 6.41], [1.27, 6.6, 7.17], [0.01, 10.72, 7.82], [1.27, 8.66, 8.6], [0.01, 6.59, 9.33], [1.27, 10.71, 10.03], [0.01, 8.64, 10.79], [1.27, 6.57, 11.52], [0.01, 10.7, 12.23], [1.27, 8.63, 12.98], [0.01, 6.56, 13.7], [1.27, 10.68, 14.42], [0.01, 8.62, 15.19], [1.28, 6.55, 15.89], [0.01, 10.67, 16.61], [1.27, 8.61, 17.41], [0.02, 6.54, 18.05], [1.28, 10.66, 18.79], [-0.02, 8.59, 19.7], [1.32, 6.5, 20.24], [1.2, 10.15, 21.18], [1.33, 7.94, 22.38], [0.02, 12.15, 22.1], [-0.01, 10.04, 23.34], [1.26, 12.06, 24.16], [-0.01, 7.94, 24.64], [1.25, 9.97, 25.52], [-0.03, 12.03, 26.24], [1.25, 7.9, 26.92], [-0.02, 9.95, 27.68], [1.24, 12.02, 28.41], [-0.01, 7.88, 29.11], [1.25, 9.94, 29.87], [-0.01, 12.0, 30.59], [1.25, 7.86, 31.31], [-0.01, 9.92, 32.06], [1.26, 11.98, 32.78], [-0.01, 7.85, 33.5], [1.26, 9.91, 34.25], [-0.0, 11.96, 34.97], [1.26, 7.83, 35.68], [-0.0, 9.89, 36.45], [1.26, 11.95, 37.14], [-0.0, 7.82, 37.85], [1.26, 9.87, 38.68], [-0.0, 11.92, 39.31], [1.26, 7.8, 40.01], [2.53, 8.51, 2.03], [3.8, 6.54, 2.95], [2.53, 10.65, 3.26], [3.8, 8.67, 4.22], [2.53, 6.6, 5.03], [3.8, 10.72, 5.58], [2.53, 8.68, 6.41], [3.8, 6.6, 7.17], [2.54, 10.72, 7.82], [3.8, 8.66, 8.6], [2.54, 6.59, 9.33], [3.8, 10.71, 10.04], [2.54, 8.64, 10.79], [3.8, 6.58, 11.52], [2.53, 10.7, 12.23], [3.8, 8.63, 12.98], [2.54, 6.56, 13.7], [3.8, 10.68, 14.42], [2.54, 8.62, 15.18], [3.8, 6.54, 15.89], [2.54, 10.67, 16.59], [3.8, 8.59, 17.39], [2.53, 6.54, 18.07], [3.8, 10.62, 18.74], [2.51, 8.61, 19.68], [3.77, 6.55, 20.2], [3.76, 10.19, 21.15], [3.76, 7.99, 22.32], [2.5, 12.08, 22.09], [2.52, 9.96, 23.34], [3.78, 12.06, 24.15], [2.52, 7.93, 24.7], [3.78, 9.96, 25.52], [2.52, 12.04, 26.27], [3.78, 7.9, 26.93], [2.52, 9.95, 27.7], [3.79, 12.02, 28.42], [2.52, 7.88, 29.13], [3.78, 9.94, 29.87], [2.52, 12.0, 30.59], [3.78, 7.86, 31.32], [2.52, 9.92, 32.05], [3.78, 11.98, 32.78], [2.52, 7.85, 33.5], [3.79, 9.9, 34.25], [2.52, 11.96, 34.96], [3.79, 7.83, 35.68], [2.52, 9.89, 36.45], [3.79, 11.94, 37.14], [2.53, 7.82, 37.85], [3.79, 9.88, 38.68], [2.53, 11.92, 39.3], [3.79, 7.81, 40.01], [-1.25, 8.1, 22.18]], "top_of_the_easiest_route_A": [[-1.26, 10.34, 0.87], [-2.53, 6.25, 0.92], [-2.53, 9.82, 40.98], [-1.26, 11.95, 41.42], [-1.26, 8.12, 42.4], [1.26, 4.15, 0.87], [0.0, 0.06, 0.92], [0.0, 3.63, 40.98], [1.26, 5.76, 41.42], [1.26, 1.93, 42.4], [1.26, 10.34, 0.87], [0.0, 6.25, 0.92], [0.0, 9.82, 40.98], [1.26, 11.95, 41.42], [1.26, 8.12, 42.4], [3.79, 10.34, 0.87], [2.53, 6.25, 0.92], [2.53, 9.82, 40.98], [3.79, 11.95, 41.42], [3.79, 8.12, 42.4], [-2.53, 8.52, 2.03], [-1.26, 6.56, 2.95], [-2.53, 10.67, 3.25], [-1.26, 8.7, 4.21], [-2.53, 6.64, 5.03], [-1.27, 10.76, 5.57], [-2.53, 8.72, 6.4], [-1.27, 6.65, 7.16], [-2.53, 10.78, 7.81], [-1.27, 8.72, 8.59], [-2.54, 6.65, 9.32], [-1.27, 10.78, 10.02], [-2.54, 8.72, 10.77], [-1.28, 6.65, 11.5], [-2.54, 10.78, 12.21], [-1.28, 8.71, 12.96], [-2.54, 6.65, 13.69], [-1.28, 10.77, 14.39], [-2.55, 8.71, 15.17], [-1.27, 6.64, 15.86], [-2.58, 10.77, 16.56], [-1.28, 8.69, 17.34], [-2.54, 6.63, 18.01], [-1.38, 10.76, 18.66], [-2.54, 8.65, 19.57], [-1.25, 6.63, 20.16], [-1.26, 8.1, 22.4], [-2.57, 12.27, 22.15], [-2.55, 10.04, 23.37], [-1.27, 12.05, 24.19], [-2.54, 7.92, 24.64], [-1.26, 9.93, 25.53], [-2.52, 12.0, 26.29], [-1.26, 7.87, 26.9], [-2.53, 9.91, 27.7], [-1.26, 11.98, 28.43], [-2.52, 7.85, 29.11], [-1.26, 9.9, 29.88], [-2.52, 11.97, 30.61], [-1.26, 7.83, 31.32], [-2.52, 9.89, 32.06], [-1.26, 11.96, 32.79], [-2.52, 7.82, 33.5], [-1.26, 9.88, 34.25], [-2.52, 11.94, 34.97], [-1.26, 7.82, 35.68], [-2.52, 9.88, 36.46], [-1.26, 11.93, 37.15], [-2.52, 7.81, 37.85], [-1.26, 9.87, 38.68], [-2.52, 11.92, 39.31], [-1.26, 7.8, 40.01], [0.0, 2.32, 2.02], [1.26, 0.37, 2.95], [0.0, 4.48, 3.25], [1.26, 2.5, 4.21], [0.0, 0.44, 5.03], [1.26, 4.57, 5.57], [-0.0, 2.53, 6.4], [1.26, 0.46, 7.16], [-0.0, 4.59, 7.8], [1.26, 2.53, 8.58], [-0.01, 0.46, 9.32], [1.25, 4.59, 10.02], [-0.01, 2.52, 10.77], [1.25, 0.46, 11.5], [-0.01, 4.58, 12.21], [1.25, 2.52, 12.97], [-0.02, 0.46, 13.69], [1.24, 4.58, 14.39], [-0.02, 2.52, 15.18], [1.25, 0.46, 15.87], [-0.0, 4.58, 16.59], [1.23, 2.56, 17.42], [-0.03, 0.46, 18.02], [-0.03, 2.49, 19.66], [1.25, 0.38, 20.12], [1.27, 4.57, 19.83], [1.34, 2.26, 21.84], [0.06, 6.0, 22.09], [0.03, 3.84, 23.29], [1.26, 5.86, 24.2], [0.02, 1.73, 24.55], [1.25, 3.74, 25.52], [0.0, 5.81, 26.29], [1.27, 1.67, 26.88], [-0.0, 3.72, 27.7], [1.27, 5.79, 28.44], [0.01, 1.65, 29.1], [1.27, 3.71, 29.88], [0.01, 5.77, 30.61], [1.27, 1.64, 31.31], [0.01, 3.7, 32.06], [1.27, 5.76, 32.79], [0.01, 1.63, 33.5], [1.27, 3.69, 34.25], [0.01, 5.75, 34.97], [1.27, 1.62, 35.68], [0.01, 3.68, 36.46], [1.27, 5.74, 37.15], [0.0, 1.62, 37.85], [1.27, 3.67, 38.68], [0.0, 5.72, 39.31], [1.27, 1.61, 40.01], [0.0, 8.52, 2.03], [1.26, 6.56, 2.96], [0.0, 10.67, 3.25], [1.26, 8.7, 4.21], [-0.0, 6.64, 5.03], [1.26, 10.76, 5.57], [-0.0, 8.72, 6.4], [1.26, 6.65, 7.16], [-0.0, 10.78, 7.81], [1.26, 8.72, 8.59], [-0.01, 6.65, 9.32], [1.26, 10.78, 10.02], [-0.01, 8.72, 10.77], [1.25, 6.65, 11.49], [-0.01, 10.78, 12.21], [1.25, 8.72, 12.96], [-0.01, 6.65, 13.67], [1.26, 10.78, 14.4], [-0.01, 8.71, 15.15], [1.25, 6.65, 15.86], [-0.02, 10.76, 16.56], [1.26, 8.69, 17.36], [0.02, 6.62, 18.05], [1.23, 10.77, 18.72], [-0.03, 8.79, 19.57], [1.26, 6.9, 20.19], [1.27, 10.37, 21.15], [1.23, 8.18, 22.36], [0.03, 12.35, 22.16], [0.02, 10.07, 23.35], [1.28, 12.03, 24.2], [0.01, 7.94, 24.66], [1.29, 9.93, 25.52], [0.0, 12.0, 26.28], [1.28, 7.86, 26.9], [0.01, 9.91, 27.7], [1.27, 11.98, 28.43], [0.01, 7.85, 29.12], [1.27, 9.91, 29.87], [0.01, 11.97, 30.6], [1.27, 7.84, 31.31], [0.01, 9.89, 32.06], [1.27, 11.96, 32.79], [0.01, 7.82, 33.5], [1.27, 9.88, 34.25], [0.01, 11.94, 34.97], [1.27, 7.82, 35.68], [0.0, 9.88, 36.46], [1.27, 11.93, 37.15], [0.0, 7.81, 37.85], [1.27, 9.87, 38.68], [0.0, 11.92, 39.31], [1.27, 7.8, 40.01], [2.53, 8.52, 2.02], [3.79, 6.56, 2.95], [2.53, 10.67, 3.25], [3.79, 8.7, 4.21], [2.53, 6.64, 5.03], [3.79, 10.76, 5.56], [2.53, 8.72, 6.4], [3.79, 6.65, 7.16], [2.52, 10.78, 7.81], [3.79, 8.72, 8.58], [2.52, 6.65, 9.32], [3.78, 10.78, 10.01], [2.52, 8.72, 10.77], [3.78, 6.65, 11.5], [2.52, 10.78, 12.21], [3.78, 8.71, 12.96], [2.51, 6.65, 13.67], [3.78, 10.77, 14.4], [2.52, 8.7, 15.16], [3.76, 6.64, 15.87], [2.52, 10.76, 16.58], [3.78, 8.71, 17.39], [2.48, 6.63, 18.05], [3.84, 10.78, 18.74], [2.56, 8.82, 19.63], [3.75, 6.59, 20.14], [3.87, 10.39, 21.1], [3.78, 8.2, 22.16], [2.51, 12.29, 22.13], [2.57, 10.07, 23.3], [3.82, 12.06, 24.16], [2.54, 7.94, 24.59], [3.81, 9.94, 25.49], [2.55, 12.0, 26.28], [3.8, 7.87, 26.86], [2.55, 9.91, 27.69], [3.8, 11.98, 28.44], [2.54, 7.85, 29.1], [3.8, 9.9, 29.88], [2.54, 11.97, 30.61], [3.8, 7.84, 31.31], [2.53, 9.89, 32.06], [3.8, 11.96, 32.79], [2.54, 7.82, 33.5], [3.8, 9.88, 34.25], [2.53, 11.94, 34.97], [3.8, 7.82, 35.68], [2.53, 9.88, 36.46], [3.8, 11.93, 37.15], [2.54, 7.81, 37.85], [3.8, 9.87, 38.68], [2.53, 11.92, 39.31], [3.8, 7.8, 40.02], [-1.37, 10.34, 21.13]]}, "notes_on_the_results": {"doubts": ["For Mo in place of Cu, with one Cu vacancy, at the boundary: in this narrow cell it can travel through its periodic image, by a closed row of displaced atoms or by leaving a part of itself behind, which is no lone defect's route. Such forms, and the hops whose proposed paths do so, were set aside. ", "For Mo as an interstitial, or on a site beside an interstitial Cu atom, at the boundary: at its highest point along [11-1] the two sides have sheared by 0.4 Å, which one defect couldn't do to a wide boundary, so that barrier may depend on the cell's width."]}, "run_times": ["search for forms and paths on the learned potential PET-MAD, 23 runs (107 to 233 atoms): 1 to 4,255 s each on 8 vCPUs (AMD EPYC, AMD EPYC 9755, Intel Xeon).", "search for forms and paths on the learned potential PET-MAD, 3 runs (231 to 233 atoms): 4,140 to 10,928 s each on 16 vCPUs (AMD EPYC 9755).", "force constants on the learned potential PET-MAD, from which DFT's optimiser starts, 74 runs (231 to 233 atoms): 78 to 297 s each on 8 vCPUs (AMD EPYC 9755).", "r²SCAN relaxations of forms, paths and saddles in the DFT code, 82 runs (231 to 233 atoms): 29 to 441 s each on one H100.", "r²SCAN single point, with a search for lower electronic states, in the DFT code, 35 runs (107 to 233 atoms): 32 to 117 s each on one H100.", "PBEsol stresses of the perfect crystal, for its lattice, in the DFT code (1 atoms): 4 s on 16 vCPUs (AMD EPYC).", "PBEsol single point, with a search for lower electronic states, in the DFT code, 17 runs (107 to 233 atoms): 21 to 61 s each on one H100.", "RPBE stresses of the perfect crystal, for its lattice, in the DFT code (1 atoms): 5 s on 16 vCPUs (AMD EPYC).", "RPBE single point, with a search for lower electronic states, in the DFT code, 17 runs (107 to 233 atoms): 25 to 121 s each on one H100.", "r²SCAN single point, with a search for lower electronic states, in the DFT code (232 atoms): 110 s on one H200.", "PBEsol single point, with a search for lower electronic states, in the DFT code (232 atoms): 45 s on one H200.", "RPBE single point, with a search for lower electronic states, in the DFT code (232 atoms): 41 s on one H200.", "r²SCAN relaxations of forms, paths and saddles in the DFT code, 8 runs (107 to 108 atoms): 783 to 1,714 s each on 8 vCPUs (AMD EPYC 9755).", "r²SCAN single point, with a search for lower electronic states, in the DFT code (108 atoms): 371 s on 16 vCPUs (AMD EPYC).", "PBEsol single point, with a search for lower electronic states, in the DFT code (108 atoms): 311 s on 8 vCPUs (AMD EPYC).", "RPBE single point, with a search for lower electronic states, in the DFT code (108 atoms): 339 s on 8 vCPUs (AMD EPYC)."]}